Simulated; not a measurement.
{"material": "amorphous Ge₅₀As₁₇Se₃₃", "family": "selector and phase-change alloys", "design": {"base": "Ge", "second": "Se", "second_percent": 33, "third": "As", "third_percent": 17, "fourth": null, "fourth_percent": 0}, "nominal_atomic_percent": {"As": 17.0, "Ge": 50.0, "Se": 33.0}, "method": "One cell of this glass, which learned potentials quenched from the melt and DFT then relaxed. One cell's values scatter about the glass's. The melts were cooled under a load, which was chosen to bring six trial glasses near their measured densities. So fast a quench leaves more disorder than a real glass has, and the composition may really crystallise or unmix. VASP then calculated the cells in r²SCAN+rVV10 at one k-point, without spin. A cell counts as relaxed if no force is over 0.15 eV/Å. A learned potential proposes how the ions follow a strain or a field, and directions in which it slides are pinned. That can leave one cell's modulus a fifth too high. The moduli are Voigt's averages, an upper bound. Neighbours are counted within 0.4 Å of the sum of their covalent radii but not across four-membered rings, and their means are over the atoms. The mean bond length averages each kind of bond's median. The formation energy is from the elements' crystals and molecules, whose runs had their own cutoff and k-meshes, with no correction. The electrons' responses are plain r²SCAN's. The spectrum is of independent electrons on a finer mesh, with the empty bands raised by HSE06's shift. Tauc's line is fitted where α is 100,000 to 400,000 per cm. The index is at 1550 nm, from that spectrum alone. The index leaves out the defects' absorption, below the Tauc gap or under 0.25 eV in r²SCAN. A nearly gapless cell's index can be a fifth from the others'.", "check_against_measurements": {"summary": "Against measurements on chalcogenide films and glasses, this method's mean error, and its root-mean-square error in a change, were: density 3% low and 4% (32 cases, and 1 with no value); Young's modulus 14% low and 20% (32 cases); index 7% high and 11% (18 cases); dielectric constant κ 4% high and 24% (8 cases, and 2 with no value); Tauc gap 22% low and 29% (27 cases). Over amorphous materials of all sorts, they were 1% high and 2% for 50 bond lengths, and 1% high and 13% for 53 coordination numbers. Between like materials the Tauc gap did no better than predicting no change. There were too few cases to judge dielectric constant κ. No formation energy or thermal conductivity was compared.", "properties": {"density": {"bar": "met", "least_change_taken_as_resolved": "10%"}, "Young's modulus": {"bar": "missed, with an error in a change of 20%, against a bar of 13% and 44% for predicting no change", "least_change_taken_as_resolved": "22%"}, "refractive index": {"bar": "missed, with an error in a change of 11%, against a bar of 3.5% and 22% for predicting no change", "least_change_taken_as_resolved": "13%"}, "mean bond length": {"bar": "missed, with an error in a change of 2.7% among films, against a bar of 2% and 22% for predicting no change", "least_change_taken_as_resolved": "4%"}, "mean coordination number": {"bar": "missed, with an error in a change of 13% (15% among films), against a bar of 10% and 69% for predicting no change", "least_change_taken_as_resolved": "17%"}}, "failed": {"Tauc gap, between like materials": "an error in a change of 29%, against a bar of 9% and 24% for predicting no change"}}, "atoms_in_the_cell": {"As": 18, "Ge": 52, "Se": 34}, "density_g_per_cm3": 4.78, "youngs_modulus_gpa": 34.276, "mean_coordination": 3.154, "mean_bond_length_angstrom": 2.483, "formation_energy_ev_per_atom": -0.017, "bulk_modulus_gpa": 23.5, "shear_modulus_gpa": 13.635, "failures": [], "structure_from_the_learned_potential": {"cubic_cell_side_angstrom": 13.842, "positions_angstrom": {"As": [[12.248, 3.424, 2.476], [11.82, 0.735, 13.45], [10.926, 12.926, 1.208], [2.691, 6.765, 5.653], [4.177, 5.277, 7.024], [8.858, 5.898, 12.417], [9.773, 1.353, 4.158], [1.13, 7.301, 7.451], [1.442, 8.387, 11.225], [6.663, 4.875, 11.89], [3.689, 5.926, 9.366], [9.863, 9.12, 13.645], [7.224, 12.872, 2.521], [0.992, 10.277, 1.183], [5.135, 0.346, 2.301], [0.639, 2.788, 1.548], [11.543, 13.554, 4.984], [3.738, 12.01, 10.523]], "Ge": [[12.283, 8.777, 12.949], [7.938, 13.521, 4.833], [2.377, 1.99, 3.275], [7.159, 9.961, 7.514], [5.364, 5.616, 0.004], [12.107, 3.189, 10.292], [0.294, 0.686, 0.256], [1.356, 12.682, 1.525], [3.764, 3.949, 11.337], [0.716, 4.804, 8.035], [3.722, 12.844, 0.746], [9.815, 3.423, 9.5], [5.748, 13.128, 9.605], [1.265, 0.825, 11.875], [0.46, 4.526, 13.406], [9.738, 12.682, 6.369], [5.732, 6.732, 10.567], [6.009, 5.12, 3.251], [12.138, 5.895, 1.948], [13.126, 9.223, 2.622], [7.518, 2.866, 6.936], [5.927, 1.96, 0.61], [8.258, 2.644, 0.983], [13.592, 13.751, 10.095], [11.988, 1.748, 6.336], [12.529, 7.7, 6.745], [9.807, 2.207, 7.432], [13.053, 3.493, 4.863], [5.255, 13.377, 7.174], [11.109, 0.352, 11.087], [11.998, 3.222, 12.946], [11.579, 6.923, 9.087], [10.644, 9.14, 5.279], [10.688, 9.003, 2.055], [9.478, 5.793, 9.986], [6.659, 1.436, 10.546], [13.74, 9.91, 10.199], [3.996, 8.822, 5.838], [4.941, 1.879, 12.229], [7.61, 9.717, 11.446], [2.959, 9.08, 2.263], [9.755, 11.541, 13.389], [6.97, 10.441, 1.491], [9.523, 3.555, 12.937], [3.52, 13.75, 12.244], [2.695, 8.152, 9.135], [1.354, 11.806, 5.46], [6.334, 6.432, 6.826], [9.029, 1.856, 11.205], [1.817, 12.738, 8.992], [2.195, 10.536, 12.465], [9.137, 0.535, 1.927]], "Se": [[13.376, 1.996, 8.394], [10.17, 6.818, 2.906], [7.568, 7.17, 8.975], [12.367, 5.159, 6.528], [4.622, 3.796, 1.491], [1.439, 3.183, 11.383], [7.42, 11.434, 9.553], [4.51, 10.539, 0.86], [9.571, 10.531, 3.463], [0.978, 13.628, 3.693], [4.194, 9.747, 8.048], [2.867, 13.673, 6.929], [11.926, 6.317, 13.412], [6.153, 1.288, 5.581], [13.049, 10.21, 4.761], [13.815, 11.654, 11.817], [6.114, 11.586, 5.896], [3.296, 10.582, 4.309], [0.511, 10.831, 8.077], [6.222, 8.157, 5.132], [0.22, 7.014, 2.809], [8.008, 5.019, 5.978], [11.491, 8.954, 10.42], [7.314, 11.731, 13.144], [9.912, 10.495, 7.249], [8.138, 3.858, 2.986], [5.345, 8.766, 11.716], [10.422, 11.915, 11.17], [1.565, 3.348, 5.136], [6.224, 7.054, 1.602], [9.327, 0.076, 8.368], [3.258, 5.95, 12.818], [6.054, 3.076, 8.822], [13.246, 5.475, 10.13]]}}, "structure_relaxed_by_dft": {"cubic_cell_side_angstrom": 13.947, "positions_angstrom": {"As": [[12.323, 3.484, 2.174], [11.956, 0.672, 13.634], [10.982, 12.99, 1.248], [2.548, 6.911, 5.72], [4.186, 5.491, 6.935], [8.95, 5.798, 12.692], [9.876, 1.323, 4.181], [1.099, 7.31, 7.619], [1.642, 8.44, 11.308], [6.791, 4.85, 11.909], [3.912, 5.98, 9.352], [10.005, 9.21, 13.791], [7.244, 12.949, 2.594], [0.906, 10.391, 1.266], [5.129, 0.262, 2.333], [0.713, 2.893, 1.459], [11.615, 13.76, 4.998], [3.804, 11.958, 10.671]], "Ge": [[12.442, 8.871, 13.141], [7.846, 13.639, 4.936], [2.346, 2.075, 3.345], [7.243, 10.086, 7.406], [5.4, 5.568, 13.849], [12.249, 2.969, 10.25], [0.356, 0.715, 0.298], [1.361, 12.788, 1.617], [3.87, 3.914, 11.322], [0.778, 4.78, 8.123], [3.743, 12.87, 0.783], [9.923, 3.482, 9.533], [5.796, 13.058, 9.555], [1.368, 0.736, 12.032], [0.359, 4.348, 13.188], [9.778, 12.775, 6.339], [6.021, 6.757, 10.539], [6.175, 5.202, 3.227], [12.248, 5.987, 1.892], [13.184, 9.343, 2.773], [7.477, 3.067, 6.805], [5.952, 1.88, 0.633], [8.266, 2.577, 1.035], [13.805, 13.715, 10.307], [11.959, 1.867, 6.365], [12.52, 7.653, 7.065], [9.732, 2.321, 7.408], [12.989, 3.659, 4.887], [5.268, 0.015, 7.227], [11.232, 0.461, 11.236], [11.89, 3.143, 13.562], [11.777, 6.865, 9.441], [10.751, 9.188, 5.409], [10.76, 9.129, 2.139], [9.653, 5.801, 10.286], [6.743, 1.261, 10.577], [13.942, 9.914, 10.321], [3.855, 9.023, 5.775], [5.026, 1.816, 12.291], [7.745, 9.702, 11.558], [2.901, 9.302, 2.431], [9.843, 11.627, 13.455], [7.015, 10.499, 1.588], [9.484, 3.422, 13.06], [3.622, 13.753, 12.359], [2.817, 8.15, 9.173], [1.327, 12.092, 5.585], [6.277, 6.999, 6.838], [9.1, 1.891, 11.198], [1.867, 12.682, 9.17], [2.336, 10.628, 12.483], [9.17, 0.482, 1.986]], "Se": [[13.427, 1.904, 8.35], [10.229, 6.873, 2.788], [7.999, 7.205, 9.22], [12.433, 5.152, 6.817], [4.735, 3.799, 1.47], [1.557, 3.002, 11.249], [7.487, 11.366, 9.576], [4.512, 10.562, 0.884], [9.576, 10.574, 3.599], [0.932, 13.837, 3.751], [4.175, 9.838, 8.042], [2.742, 13.725, 7.144], [12.211, 6.372, 13.472], [6.375, 1.715, 5.142], [13.07, 10.23, 4.948], [13.913, 11.687, 11.945], [6.193, 11.968, 6.024], [3.252, 10.938, 4.361], [0.452, 10.847, 8.201], [5.876, 8.389, 4.727], [0.157, 7.096, 2.887], [7.897, 5.26, 5.995], [11.697, 8.978, 10.66], [7.376, 11.726, 13.296], [10.011, 10.601, 7.357], [8.369, 4.019, 2.873], [5.495, 8.721, 11.798], [10.453, 12.13, 11.244], [1.445, 3.463, 5.111], [6.233, 7.078, 1.453], [9.257, 0.136, 8.312], [3.264, 5.865, 12.863], [6.065, 2.922, 8.83], [13.461, 5.344, 10.303]]}}, "run_times": ["melt and quench on a learned NEP in LAMMPS, and an anneal on PET-MAD-S 1.6, 6 runs (96 to 104 atoms): 874 to 980 s each on 4 vCPUs (Intel Xeon).", "r²SCAN+rVV10 relaxation in VASP, 6 runs (96 to 104 atoms): 608 to 1,171 s each on 16 vCPUs (AMD EPYC, Intel Xeon).", "r²SCAN response to a field in VASP, with no result: 4,057 s on 16 vCPUs (Intel Xeon).", "r²SCAN+rVV10 elastic constants in VASP, 6 runs (96 to 104 atoms): 603 to 1,651 s each on 16 vCPUs (AMD EPYC, Intel Xeon).", "HSE06 levels in VASP, 4 runs (96 to 104 atoms): 118 to 535 s each on 16 vCPUs (AMD EPYC).", "r²SCAN optical spectrum in VASP, 4 runs (96 to 104 atoms): 440 to 667 s each on 16 vCPUs (AMD EPYC, Intel Xeon).", "r²SCAN response to a field in VASP, 3 runs (96 to 104 atoms): 2,500 to 4,556 s each on 16 vCPUs (AMD EPYC, Intel Xeon).", "r²SCAN+rVV10 force constants in VASP, with no result: 471 s on 16 vCPUs (AMD EPYC).", "r²SCAN+rVV10 force constants in VASP, 2 runs (96 to 104 atoms): 473 to 608 s each on 16 vCPUs (AMD EPYC)."]}